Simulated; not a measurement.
{"formula": "Rb6AlSb3", "space_group": "P2_1/m", "property": "phonon spectrum", "method": {"name": "harmonic phonons by finite displacements in r²SCAN+rVV10", "program": "The DFT code for the forces and phonopy 4.13 for the interpolation, with our own scripts for the force constants and sums", "known_error": "In our tests of r²SCAN on insulators without moments, the highest optical frequency at Γ, without any longitudinal shift, was typically 1.3% from the measured one (91 crystals) and the entropy at 298 K 1.2% (62), with nine in ten within about 6 and 4%, but one soft polar mode was 30% too low."}, "notes": ["The force constants are from frozen waves at 8 distinct wavevectors, on a superlattice that is at least 12 Å across.", "The LO–TO splitting is from Born charges and ε∞ found by perturbation theory with r²SCAN.", "The optical frequencies at Γ are without the shift of the longitudinal modes.", "The sums over the modes are given whether or not the crystal survives to each temperature, and leave out anharmonicity and thermal expansion.", "An instability between the calculated wavevectors could be missed, as could a weak one to a uniform strain.", "The Debye temperature is that of a Debye spectrum with the same mean frequency, and can lie far from the usual one, which rests on the sound waves.", "The dispersion's lines are in the reciprocal axes of the conventional cell, and run from Γ up to the wave that doubles the primitive cell. A point with * is interpolated, which is least sure for the lowest branches, and can make a real mode imaginary. At ζ = 0 the longitudinal modes have their shift for that direction.", "Wavevectors q are in the reciprocal axes of the conventional cell.", "The values leave out spin–orbit coupling.", "The remaining notes are on the crystal's structure and ground state.", "Without spin–orbit coupling, a narrow gap in r²SCAN+rVV10 of a compound of Sb, Te, Hg or Tl can be too wide as well as too narrow."], "structure": {"cell": {"a": 10.561, "b": 6.207, "c": 12.325, "beta": 100.74}, "sites": [["Rb", "2e", 0.0408, 0.25, 0.0765], ["Rb", "2e", 0.0518, 0.25, 0.4517], ["Rb", "2e", 0.3669, 0.25, 0.9799], ["Rb", "2e", 0.3802, 0.25, 0.328], ["Rb", "2e", 0.4049, 0.25, 0.6334], ["Rb", "2e", 0.7467, 0.25, 0.216], ["Al", "2e", 0.8232, 0.25, 0.7196], ["Sb", "2e", 0.0737, 0.25, 0.7711], ["Sb", "2e", 0.6796, 0.25, 0.8765], ["Sb", "2e", 0.7114, 0.25, 0.5117]], "relaxed_in": "r²SCAN+rVV10", "starting_structure": "a measured one from the Crystallography Open Database"}, "values": {"has_imaginary_modes": false, "highest_frequency_cm-1": 339, "optical_frequencies_at_gamma_cm-1": [27, 33, 34, 37, 38, 39, 43, 44, 44, 44, 46, 48, 48, 52, 55, 57, 57, 57, 60, 62, 63, 65, 65, 66, 67, 70, 72, 73, 74, 74, 76, 77, 79, 80, 81, 82, 84, 85, 87, 87, 88, 88, 90, 92, 94, 94, 96, 96, 99, 142, 142, 180, 181, 297, 298, 322, 331], "highest_longitudinal_frequency_at_gamma_cm-1": 339, "frequencies_at_zone_boundary_cm-1": {"q = (1/2, 0, 0)": [15, 20, 25, 28, 29, 35, 36, 38, 40, 40, 43, 43, 45, 46, 48, 48, 51, 51, 55, 56, 60, 63, 63, 63, 64, 67, 67, 68, 72, 73, 74, 75, 76, 76, 78, 79, 79, 82, 82, 84, 87, 87, 89, 89, 90, 90, 91, 92, 96, 97, 97, 98, 142, 144, 180, 181, 295, 304, 320, 337], "q = (0, 0, 1/2)": [18, 21, 21, 28, 29, 33, 34, 37, 39, 40, 41, 43, 45, 47, 51, 51, 51, 54, 55, 56, 57, 58, 61, 62, 64, 66, 66, 68, 70, 73, 74, 75, 76, 76, 78, 80, 80, 82, 83, 83, 86, 87, 89, 89, 90, 91, 92, 95, 96, 96, 98, 99, 142, 142, 180, 181, 300, 300, 324, 332], "q = (1/2, 0, 1/2)": [21, 22, 22, 28, 29, 33, 34, 36, 36, 40, 41, 44, 47, 48, 49, 50, 53, 54, 55, 58, 61, 62, 63, 64, 64, 66, 67, 67, 70, 71, 73, 73, 74, 75, 79, 80, 81, 81, 84, 84, 85, 86, 87, 87, 90, 92, 93, 95, 96, 96, 97, 97, 142, 143, 180, 181, 293, 307, 323, 331], "q = (0, 1/2, 0)": [26, 26, 32, 32, 37, 37, 38, 38, 45, 45, 48, 48, 49, 49, 54, 54, 57, 57, 59, 59, 60, 60, 61, 61, 65, 65, 68, 68, 70, 70, 72, 72, 73, 73, 75, 75, 79, 79, 81, 81, 84, 84, 88, 88, 90, 90, 95, 95, 98, 98, 99, 99, 141, 141, 182, 182, 293, 293, 322, 322], "q = (0, 1/2, 1/2)": [30, 30, 33, 33, 35, 35, 41, 41, 43, 43, 46, 46, 48, 48, 51, 51, 57, 57, 60, 60, 62, 62, 63, 63, 64, 64, 68, 68, 70, 70, 74, 74, 74, 74, 76, 76, 80, 80, 80, 80, 84, 84, 87, 87, 89, 89, 95, 95, 97, 97, 99, 99, 141, 141, 181, 181, 293, 293, 321, 321], "q = (1/2, 1/2, 1/2)": [31, 31, 33, 33, 39, 39, 42, 42, 47, 47, 47, 47, 49, 49, 51, 51, 55, 55, 57, 57, 59, 59, 62, 62, 67, 67, 68, 68, 68, 68, 71, 71, 74, 74, 77, 77, 79, 79, 81, 81, 84, 84, 89, 89, 90, 90, 94, 94, 96, 96, 97, 97, 142, 142, 181, 181, 294, 294, 322, 322], "q = (1/2, 1/2, 0)": [32, 32, 33, 33, 39, 39, 41, 41, 44, 44, 48, 48, 50, 50, 51, 51, 55, 55, 57, 57, 59, 59, 61, 61, 64, 64, 68, 68, 69, 69, 71, 71, 74, 74, 76, 76, 81, 81, 82, 82, 84, 84, 88, 88, 92, 92, 94, 94, 96, 96, 97, 97, 142, 142, 181, 181, 294, 294, 322, 322]}, "dispersion_cm-1": {"(ζ, 0, 0)": {"ζ = 0": [0, 0, 0, 27, 33, 34, 37, 38, 40, 43, 44, 44, 44, 46, 48, 49, 52, 55, 57, 57, 59, 60, 62, 63, 65, 65, 67, 67, 71, 72, 73, 74, 74, 77, 77, 79, 80, 81, 84, 85, 87, 87, 88, 89, 90, 92, 93, 93, 94, 96, 99, 99, 142, 142, 180, 181, 298, 299, 322, 338], "ζ = 1/4*": [9, 14, 19, 24, 34, 35, 37, 37, 40, 41, 43, 43, 44, 47, 47, 48, 50, 54, 56, 59, 60, 62, 63, 63, 63, 65, 68, 68, 70, 71, 74, 74, 75, 77, 78, 79, 79, 81, 84, 84, 86, 87, 87, 90, 90, 91, 92, 94, 94, 96, 98, 98, 142, 143, 180, 181, 296, 302, 321, 337], "ζ = 1/2": [15, 20, 25, 28, 29, 35, 36, 38, 40, 40, 43, 43, 45, 46, 48, 48, 51, 51, 55, 56, 60, 63, 63, 63, 64, 67, 67, 68, 72, 73, 74, 75, 76, 76, 78, 79, 79, 82, 82, 84, 87, 87, 89, 89, 90, 90, 91, 92, 96, 97, 97, 98, 142, 144, 180, 181, 295, 304, 320, 337]}, "(0, ζ, 0)": {"ζ = 0": [0, 0, 0, 27, 33, 36, 37, 38, 39, 43, 44, 44, 45, 46, 48, 49, 52, 55, 57, 57, 57, 60, 62, 63, 65, 65, 66, 67, 70, 72, 73, 74, 74, 76, 77, 79, 80, 81, 82, 84, 87, 87, 88, 89, 90, 92, 93, 94, 96, 96, 99, 107, 142, 142, 181, 183, 297, 298, 322, 331], "ζ = 1/4*": [14, 19, 31, 32, 34, 36, 38, 38, 42, 43, 45, 45, 46, 49, 50, 51, 55, 55, 57, 57, 60, 61, 62, 63, 63, 65, 66, 68, 69, 70, 71, 74, 74, 76, 77, 78, 78, 79, 80, 83, 86, 87, 87, 88, 91, 91, 93, 94, 95, 97, 99, 105, 142, 142, 181, 182, 295, 295, 321, 327], "ζ = 1/2": [26, 26, 32, 32, 37, 37, 38, 38, 45, 45, 48, 48, 49, 49, 54, 54, 57, 57, 59, 59, 60, 60, 61, 61, 65, 65, 68, 68, 70, 70, 72, 72, 73, 73, 75, 75, 79, 79, 81, 81, 84, 84, 88, 88, 90, 90, 95, 95, 98, 98, 99, 99, 141, 141, 182, 182, 293, 293, 322, 322]}, "(0, 0, ζ)": {"ζ = 0": [0, 0, 0, 27, 33, 34, 37, 38, 39, 43, 44, 44, 44, 46, 48, 48, 52, 55, 57, 57, 57, 60, 62, 63, 65, 65, 67, 67, 72, 72, 74, 74, 74, 76, 77, 80, 81, 82, 84, 85, 85, 87, 88, 88, 89, 92, 93, 94, 96, 96, 97, 99, 142, 142, 180, 181, 298, 304, 322, 334], "ζ = 1/4*": [10, 12, 18, 26, 29, 34, 34, 38, 40, 42, 43, 44, 45, 46, 49, 52, 53, 54, 55, 56, 56, 61, 61, 63, 63, 66, 66, 68, 70, 73, 75, 75, 75, 76, 79, 80, 80, 82, 84, 84, 86, 87, 87, 89, 89, 92, 93, 95, 95, 96, 98, 98, 142, 142, 180, 181, 299, 303, 323, 333], "ζ = 1/2": [18, 21, 21, 28, 29, 33, 34, 37, 39, 40, 41, 43, 45, 47, 51, 51, 51, 54, 55, 56, 57, 58, 61, 62, 64, 66, 66, 68, 70, 73, 74, 75, 76, 76, 78, 80, 80, 82, 83, 83, 86, 87, 89, 89, 90, 91, 92, 95, 96, 96, 98, 99, 142, 142, 180, 181, 300, 300, 324, 332]}}, "density_of_states": {"bin_width_cm-1": 20, "percent_of_modes": [1, 12, 22, 27, 24, 0, 0, 3, 0, 3, 0, 0, 0, 0, 3, 1, 3]}, "mean_frequency_cm-1": 88, "mean_frequency_by_element_cm-1": {"Rb": 65, "Al": 246, "Sb": 80}, "debye_temperature_of_the_mean_frequency_K": 168, "widest_gap_cm-1": 109, "branch_groups": [{"branches": 52, "range_cm-1": [0, 107], "kinetic_energy_percent": {"Rb": 69, "Sb": 30}}, {"branches": 2, "range_cm-1": [141, 144], "kinetic_energy_percent": {"Sb": 95}}, {"branches": 2, "range_cm-1": [180, 183], "kinetic_energy_percent": {"Al": 96}}, {"branches": 2, "range_cm-1": [292, 308], "kinetic_energy_percent": {"Al": 88, "Sb": 12}}, {"branches": 2, "range_cm-1": [319, 339], "kinetic_energy_percent": {"Al": 88, "Sb": 12}}], "zero_point_energy_meV_per_atom": 16.3, "vibrational_free_energy_meV_per_atom": {"50 K": 14, "100 K": 4, "200 K": -33, "298 K": -80, "600 K": -271, "1000 K": -585}, "vibrational_entropy_J_per_K_mol_atoms": {"50 K": 12.7, "100 K": 26.1, "200 K": 41.9, "298 K": 51.5, "600 K": 68.7, "1000 K": 81.4}, "isochoric_heat_capacity_J_per_K_mol_atoms": {"50 K": 16.5, "100 K": 21.5, "200 K": 23.8, "298 K": 24.4, "600 K": 24.8, "1000 K": 24.9}, "isochoric_specific_heat_at_298_K_J_per_g_K": 0.269, "mean_on_site_force_constant_N_per_m": {"Rb": 24, "Al": 108, "Sb": 64}, "rms_displacement_along_one_axis_at_298_K_Å": {"Rb": 0.184, "Al": 0.134, "Sb": 0.152}, "rms_displacement_along_one_axis_at_0_K_Å": {"Rb": 0.059, "Al": 0.058, "Sb": 0.048}, "rms_displacement_by_axis_at_298_K_Å": {"Rb": {"a": 0.191, "b": 0.175, "c": 0.182}, "Al": {"a": 0.138, "b": 0.129, "c": 0.134}, "Sb": {"a": 0.148, "b": 0.166, "c": 0.14}}}, "ground_state": {"method": "r²SCAN+rVV10", "program": "dft", "energy_above_hull_meV_per_atom": 0, "magnetic_order": "none"}, "notes_on_the_results": {"notes": ["The zone's boundary is listed only where a wave doubles the cell. The softest mode there has 51% of its kinetic energy on Sb and 48% on Rb, and moves the atoms mostly along b."]}, "run_times": {"this_property": ["r²SCAN+rVV10 single point, 161 runs: from 27 s (20 atoms, 96 k-points) to 5.1 min (40 atoms, 48 k-points) on 16 vCPUs, summing to 3.6 h.", "r²SCAN DFPT permittivity and Born charges with their ground state (20 atoms, 32 k-points, further k-points of its own for the field's response): 2.7 min on 16 vCPUs (AMD EPYC).", "phonopy, phonon spectrum and thermal properties from given force constants (20 atoms): 5 s on 4 vCPUs (AMD EPYC).", "phonopy, phonon density of states from given force constants (20 atoms): 2 s on 4 vCPUs (Intel Xeon).", "phonopy, phonon dispersion from given force constants (20 atoms): 2 s on 4 vCPUs (Intel Xeon).", "Together these used 59 vCPU-hours."]}}